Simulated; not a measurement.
{"title": "A matched pair for the selective deposition of HfO₂: HfCl₄, with no inhibitor, on Co(0001) and on SiO₂", "precursor": "HfCl₄ [hafnium tetrachloride]", "series": ["Selective deposition: HfCl₄ [hafnium tetrachloride], with no inhibitor, on two surfaces. The first is each member in turn, and the second is amorphous SiO₂ with 4.1 OH per nm²", "Selective deposition: each precursor, with no inhibitor, on two surfaces. The first is bare Co(0001), and the second is amorphous SiO₂ with 4.1 OH per nm²"], "method": "Plane-wave PAW DFT, on periodic slabs. Learned potentials quenched any glass and proposed the poses and paths, and r²SCAN+rVV10 refined the lowest, so it gives the structures, bond lengths and charges. The other functionals' energies are single points on those structures, with hybrids only where the slab has a gap. A lower pose or path may exist, and only a few sorts of first reaction were searched.", "known_errors": "Such calculations failed our test of whether they predict a measured selectivity. A kinetic rule, which we fixed beforehand, turned their energies into a call of growth on one surface, on the other, or with no selectivity. It was right for 22 of 50 published cases (44%), where always saying “no selectivity” is right for 25. Of the 25 selective cases it got 6 and had 3 backwards, and it called 9 of the other 25 selective. Where all the functionals agreed it was right for 19 of 38. On 24 further cases it got 11, as does that same guess. This tests the slabs, the energies and that rule together, and says nothing of any one energy's accuracy. The simpler comparisons of rates that are given here weren't tested themselves, and neither they nor the methods' agreement should be read as a forecast of whether or where a film grows. Each surface is one small, ideal patch, which is taken to stay as it is. A rate is that of the most reactive site that was found, however scarce, so a face with few such sites can seem as reactive as one with many. Steps, grain boundaries, dirt, later reactions, the precursor's decomposition in the gas and the growth of nuclei are left out, so a ratio of first steps' rates isn't a film's selectivity. This method's transition states missed our check against measurements: r²SCAN+rVV10 put 18 of 19, mostly of small molecules on silicon and metals, lower against the gas than experiments do, and was off by 0.38 eV on average (76% of their mean size, or 3.7 decades in a rate at 250 °C), and rev-vdW-DF2 by 0.30 eV (59%). A second check judged r²SCAN+rVV10's mean errors by pass marks that we fixed beforehand. Its measurements are mostly of small molecules, and its desorptions mostly of weakly bound ones, near 200 K. The 55 free-energy barriers to desorption from metals were 22% off, mostly too high, which passes, but is no better than guessing one value for all (rev-vdW-DF2 was 30% off, mostly too low, and misses). Without Au and Ag r²SCAN+rVV10's error is 32%, which would miss. The 31 on bare oxides and graphite were 18% off, which passes (rev-vdW-DF2 was 29% off, and misses). The 20 prefactors of desorption were 1.5 decades off, mostly too high, which only just passes, but is no better than guessing one value for all. The 16 free-energy barriers to a first reaction on metals were 26% off, mostly too low, which misses (rev-vdW-DF2 was 26% off, mostly too low, and misses). The 14 free-energy barriers to a layer's decomposition on metals were 51% off, mostly too high, which misses, and is no better than guessing one value for all (rev-vdW-DF2 was 50% off, and misses). The worst was four times too high, in a perfect layer that left its fragments no free site, and 3 more layers gave no value. The 10 chances that a precursor reacts at a collision were 4.2 decades off, too high in 8, which misses, and is no better than guessing one value for all (rev-vdW-DF2 was 4.0 decades off, too high in 8, and misses). About half of those references are our estimates from the dose that saturates a face, whereas the calculation is for its best site. The 12 chances that H₂ or CH₄ reacts at a collision with a metal were 1.6 decades off, too high in 12, which passes (rev-vdW-DF2 was 1.0 decades off, too high in 10, and passes). The 43 full layers' densities were 27% off, which misses. On metals the outcome was right for 42 of 43 molecules that react on heating, and 18 of 27 that leave whole, which misses. Another 5 of its slowest cases hadn't ended. No rate was checked for a precursor of Mo, Ru or Hf, on a native oxide, or for any precursor on a layer. The SiO₂ slab isn't in its lowest form. The values here count from the slab as it was prepared, unless they say otherwise.", "definitions": "Energies are electronic ones, in eV, with no zero-point term. A binding energy, a top and a reaction energy count from the surface and the molecule apart, and are negative where they lie lower. A reaction's top is its highest saddle, or what stands in for one, and its products may lie higher still. Its barrier is that top above the whole molecule's bound state, as it's given. No barrier was searched between that state and the gas or a path's start, so the desorption barrier is taken as the binding's size. A reaction's values are those of the site where its path was followed, and its product may lie lower at another. A table of the fastest reaction's rates takes each method's own fastest at each temperature. A star marks what is bound to the surface, and ·H a molecule or ligand that has taken up a hydrogen.", "rates": {"about": "Rates are by transition-state theory, from each named method's energies on r²SCAN+rVV10's structures, with a value for each temperature. The spread is the range of the methods' logarithms. rev-vdW-DF2 and optB88-vdW are close kin, so their agreement shows little. Gases are ideal, with their translation, rigid rotation, symmetry number and spin. Calculated vibrations are r²SCAN+rVV10's harmonic ones, of the whole molecule and of the surface's light atoms that it engages. A small imaginary one counts as real, and any under 50 cm⁻¹ is raised to that. Every site is taken to cover 0.2 nm², to match the calculated one, to ignore its neighbours and to trap each molecule that strikes it while it's empty. Desorption follows from that by detailed balance. “At once” marks a constant over kT/h, about 10¹³ s⁻¹, where this theory fails and no spread is given. A reaction's rate is how fast an unreacted site is converted for good, if that were its only reaction. A product can fall back until its by-product leaves, or until a further step uses it up, which is assumed to take a second. Only the time that a site spends unreacted is counted, so a rate can exceed that step's. The rate includes the wait for a molecule, so it can't exceed the collisions, and methods that all reach that limit may still differ on the barrier. Tunnelling, other conformers and a weakly bound molecule's free gliding are left out, so the spread isn't the whole error. These are single steps on an ideal face, and not rates of growth.", "celsius": [150, 250, 350], "pressures_Pa": {"precursor": 10}}, "surfaces": {"Co(0001)": {"is": "bare Co(0001)", "work_function_eV": {"r²SCAN+rVV10": 5.11}}, "SiO₂": {"is": "amorphous SiO₂ with 4.1 OH per nm²", "note": "This is one patch of 1.5 nm² of one glass, whose sites differ from each other and from other patches'. It has strained small rings, and hollows about 5 Å deep.", "slab's_band_edges_from_the_vacuum_eV": {"r²SCAN+rVV10": {"highest_filled": -8.15, "lowest_empty": -1.93}, "HSE06-D3(BJ)": {"highest_filled": -9.09, "lowest_empty": -1.75}}}}, "precursor_on_the_clean_surfaces": {"Co(0001)": {"cell": "0.84 nm², 64 atoms before the gas, 3×3 k-points and 510 eV", "whole_molecule": {"held_by": "7 bonds between its Hf and the face's Co and 6 bonds between its Cl and the face's Co", "shortest_distances_Å": {"its Hf to the face's Co": 2.31, "its Cl to the face's Co": 2.52}, "its_most_stretched_bond": "Hf–Cl, by 11%", "bader_charge_of_the_bound_molecule_e": -0.55, "binding_energy_eV": {"r²SCAN+rVV10": -2.2, "rev-vdW-DF2": -1.86, "optB88-vdW": -1.86, "spread": "0.34 eV (15%)"}, "vibrations": "calculated", "desorption": {"log10_prefactor_per_second_at_250_C": 16.7, "log10_rate_constant_per_second": {"r²SCAN+rVV10": [-8.2, -3.4, -0.2], "rev-vdW-DF2": [-4.2, -0.2, 2.5], "optB88-vdW": [-4.2, -0.1, 2.5], "spread": [4.0, 3.3, 2.7]}}}, "fastest_reaction_by_r²SCAN+rVV10_at_250_C": {"equation": "HfCl₄ → HfCl₃* + Cl*", "doubts": ["Some of these results are doubtful; see the notes after them."], "sort": "scission of its Hf–Cl bond", "lengths_at_its_top_Å": {"Hf–Cl, parting": 2.64}, "bader_charge_of_the_gas's_atoms_at_its_end_e": -0.39, "barrier_eV": {"r²SCAN+rVV10": 0.13, "rev-vdW-DF2": 0.12, "optB88-vdW": 0.1, "spread": "0.03 eV (23%)"}, "top_eV": {"r²SCAN+rVV10": -2.07, "rev-vdW-DF2": -1.74, "optB88-vdW": -1.75, "spread": "0.33 eV (16%)"}, "reaction_energy_eV": {"r²SCAN+rVV10": -2.23, "rev-vdW-DF2": -1.85, "optB88-vdW": -1.87, "spread": "0.38 eV (17%)"}, "vibrations": "calculated", "log10_prefactor_per_second_at_250_C": 12.3, "notes_on_the_results": {"doubts": ["By r²SCAN+rVV10 at 250 °C its product mostly falls back, so its rate rests on the assumed further step, and would be higher if that is quicker, as when its parts move apart on the metal or one of them desorbs."]}}, "log10_rate_of_the_fastest_reaction_per_site_per_second": {"r²SCAN+rVV10": [0.8, 0.7, 0.7], "rev-vdW-DF2": [0.2, 0.2, 0.2], "optB88-vdW": [0.5, 0.5, 0.4], "spread": [0.6, 0.5, 0.5]}}, "SiO₂": {"cell": "1.45 nm², 101 atoms before the gas, 1×1 k-points and 540 eV", "whole_molecule": {"held_by": "2 bonds between its Hf and the face's O and 2 hydrogen bonds between its Cl and the face's H", "shortest_distances_Å": {"its Hf to the face's O": 2.32, "its Cl to the face's H": 2.36}, "its_most_stretched_bond": "Hf–Cl, by 6%", "bader_charge_of_the_bound_molecule_e": -0.04, "binding_energy_eV": {"r²SCAN+rVV10": -1.32, "rev-vdW-DF2": -1.03, "optB88-vdW": -1.28, "HSE06-D3(BJ)": -1.36, "ωB97M-V": -1.44, "spread": "0.41 eV (31%)"}, "vibrations": "calculated", "desorption": {"log10_prefactor_per_second_at_250_C": 17.4, "log10_rate_constant_per_second": {"r²SCAN+rVV10": [3.0, 5.7, 7.6], "rev-vdW-DF2": [6.4, 8.5, 9.9], "optB88-vdW": [3.5, 6.2, 8.0], "HSE06-D3(BJ)": [2.5, 5.4, 7.3], "ωB97M-V": [1.6, 4.6, 6.7], "spread": [4.8, 3.9, 3.2]}}}, "fastest_reaction_by_r²SCAN+rVV10_at_250_C": {"equation": "O–H* + HfCl₄ → O–HfCl₃* + HCl", "sort": "exchange of its Cl with the face's O–H", "lengths_at_its_top_Å": {"O–H, parting": 1.39, "H–Cl, forming": 1.43, "Hf–O, forming": 2.1}, "barrier_eV": {"r²SCAN+rVV10": 0.59, "rev-vdW-DF2": 0.57, "optB88-vdW": 0.59, "HSE06-D3(BJ)": 0.63, "ωB97M-V": 0.72, "spread": "0.15 eV (25%)"}, "top_eV": {"r²SCAN+rVV10": -0.73, "rev-vdW-DF2": -0.47, "optB88-vdW": -0.69, "HSE06-D3(BJ)": -0.73, "ωB97M-V": -0.72, "spread": "0.26 eV (36%)"}, "reaction_energy_with_the_by_product_in_the_gas_eV": {"r²SCAN+rVV10": -0.56, "rev-vdW-DF2": -0.43, "optB88-vdW": -0.59, "HSE06-D3(BJ)": -0.66, "ωB97M-V": -0.67, "spread": "0.24 eV (43%)"}, "desorption_barrier_of_the_by_product_eV": {"r²SCAN+rVV10": 0.5, "rev-vdW-DF2": 0.4, "optB88-vdW": 0.49, "HSE06-D3(BJ)": 0.43, "ωB97M-V": 0.49, "spread": "0.10 eV (20%)"}, "vibrations": "calculated", "log10_prefactor_per_second_at_250_C": 12.5}, "log10_rate_of_the_fastest_reaction_per_site_per_second": {"r²SCAN+rVV10": [4.2, 4.1, 4.0], "rev-vdW-DF2": [4.1, 3.7, 3.1], "optB88-vdW": [4.2, 4.1, 4.0], "HSE06-D3(BJ)": [4.2, 4.1, 4.0], "ωB97M-V": [4.1, 4.1, 4.0], "spread": [0.1, 0.4, 0.9]}}}, "comparison": {"about": "These are calculated steps on ideal slabs, and no forecast of whether or where a film grows, even where the methods agree. A rule that we built on such steps called 22 of 50 published cases of selective deposition rightly (44%), where always saying “no selectivity” gets 25. What follows comes from the same states as the rates above. The precursor's uptake is how often an empty site gains it for at least a second. Where the bound molecule stays that long, every collision is assumed to count, less any that a calculated saddle before that state turns back. Otherwise it's the collisions times the chance of its likeliest reaction that leaves its central atom there. It has a range where a product can fall back or carry that atom off, or where the whole molecule, if it ignored its neighbours, would fill most sites but leaves within a second, as the further step that uses that state up takes a second or no time. Where r²SCAN+rVV10 has a by-product leave within that second, its calculated exit is the further step, and gives no range.", "log10_of_the_precursor's_uptake_on_Co(0001)_over_that_on_SiO₂": {"r²SCAN+rVV10": [0.0, 0.0, 0.0], "rev-vdW-DF2": [0.1, 0.4, "-1.3 to 1.0"], "optB88-vdW": [0.0, 0.0, "-2.0 to 0.1"], "spread": [0.1, 0.4, 2.0]}, "at_250_C": "By r²SCAN+rVV10, on Co(0001) the precursor binds by 2.2 eV and stays, and is assumed to be taken up at every collision, which is an upper limit, as any barrier on its way in is left out. On SiO₂ the precursor is taken up by reacting (O–H* + HfCl₄ → O–HfCl₃* + HCl), at about 10^4 s⁻¹. Its calculated uptake is within tenfold on the two by all 3 methods. It's over 1 s⁻¹ on both by all 3 methods."}, "run_times": {"about": "Measured hours of all the calculations that this pair draws on, most of which other records share. A card is a GPU.", "programs": ["dft", "dft", "PET-MAD-S 1.6.0", "PET-OMat-S 1.0.0", "simple-dftd3 1.7"], "r²SCAN+rVV10": {"core_hours": 114.16}, "rev-vdW-DF2": {"core_hours": 6.68}, "optB88-vdW": {"core_hours": 6.12}, "HSE06-D3(BJ)": {"core_hours": 0.09, "card_hours": 0.02}, "ωB97M-V": {"core_hours": 0.2, "card_hours": 0.05}, "searches, and other runs": {"core_hours": 54.85, "card_hours": 0.03}}}